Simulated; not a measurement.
{"formula": "MnPtSb6", "space_group": "C2/m", "property": "magnetic ground state among collinear orders", "method": {"name": "r²SCAN+rVV10", "program": "dft", "known_error": "On metals of V to Ni other than oxides and halides in our tests, it told rightly whether a magnet has a net moment or is an antiferromagnet in 82 of 96, made strong magnets' net moments 14% too large on average, and gave moments to 13 of 22 that have no magnetic order. Its competing phases and elements may have used any of our builds. Put on one zero, their energies agreed within 0.13 meV per atom in nine of ten, but about one magnetic run in fifty ended in another state."}, "notes": ["The moments are spins alone, and a site's is that within a sphere whose radius is about 0.4 of its atom's shortest bond.", "A label such as Sb3 counts that element's sites, in the structure's order.", "The values with spin–orbit coupling rest on a further run, with no atom moved and the spins started along c. All the others leave it out.", "Plain r²SCAN's moments in the antiferromagnetic metals that we tested were about right where the measured ones are large, but 1 to 2 μB too high where those are about 2 μB or less. Plain r²SCAN also gives moments, small or large, to many metals that have no magnetic order."], "caution": "Some of these results are doubtful; see the notes after them.", "structure": {"cell": {"a": 13.241, "b": 9.41, "c": 9.424, "beta": 134.74}, "sites": [["Mn", "4e", 0.25, 0.25, 0], ["Pt", "4f", 0.25, 0.25, 0.5], ["Sb", "4i", 0.1565, 0, 0.5065], ["Sb", "4i", 0.161, 0, 0.8171], ["Sb", "8j", 0.0027, 0.3468, 0.6611], ["Sb", "8j", 0.1533, 0.1586, 0.1521]], "relaxed_in": "r²SCAN+rVV10", "starting_structure": "a calculated one from the Alexandria database"}, "values": {"magnetic_order": "antiferromagnetic", "kind_of_order_is_decided_in_this_method": true, "net_moment_μB_per_formula_unit": 0.0, "site_moments_μB": {"Mn": [3.2, -3.2], "Sb3": [0.05, -0.05], "Sb4": [0.05, -0.05]}, "with_spin_orbit": {"sizes_of_spin_moments_μB": {"Mn": 3.18}}, "without_it_on_the_same_k_points": {"sizes_of_spin_moments_μB": {"Mn": 3.18}}, "list_of_orders": [{"order": "the ground state's order (spins opposed in all of the Mn–Mn pairs at 4.71 Å, all at 6.62 Å and all at 6.69 Å)", "energy_meV_per_magnetic_atom": -163}, {"order": "spins opposed in all of the Mn–Mn pairs at 4.71 Å, all at 6.62 Å and none at 6.69 Å", "energy_meV_per_magnetic_atom": -114}, {"order": "spins opposed in all of the Mn–Mn pairs at 4.71 Å, none at 6.62 Å and none at 6.69 Å", "energy_meV_per_magnetic_atom": -96}, {"order": "spins opposed in none of the Mn–Mn pairs at 4.71 Å, all at 6.62 Å and none at 6.69 Å", "energy_meV_per_magnetic_atom": -38}, {"order": "parallel spins", "energy_meV_per_magnetic_atom": 0}]}, "ground_state": {"method": "r²SCAN+rVV10", "program": "dft", "energy_above_hull_meV_per_atom": 57}, "notes_on_the_results": {"notes": ["By their coarse meshes of k-points, the list's energies can be several meV off.", "Spins are opposed in all of the Mn–Mn pairs at 4.71 Å and in all at 6.62 Å. The spins form alternating (110) layers, 3.3 Å apart.", "This is the lowest state found from 21 collinear starts. The list's distances and energies, per Mn, are from rougher runs with fewer k-points, on one structure close to the final one. With the two compared states relaxed and with the full k-points, this state lies 153 meV per Mn below parallel spins. The list leaves out further states, from −13.9 up."]}}